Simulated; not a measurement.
{"material": "amorphous SiO₂/largely crystalline HfO₂ with an oxide layer of 50% Ag and 50% Tl", "family": "dipole layers between amorphous silica and largely crystalline hafnia", "design": {"dopant": "Ag", "codopant": "Tl", "share": 50}, "added_cations_1e14_per_cm2": {"Ag": 3.63, "Tl": 3.63}, "method": "Learned potentials made this structure. NEP89 quenched the two films, and PET-MAD relaxed them, and then, with every mass set to 25 u, melted the middle of the stack at 5000 K, held it at 3200 K for 4.5 ps, cooled it to 1400 K in 9 ps and then to 100 K, and relaxed it. r²SCAN at 500 eV (PAW, Γ point, dipole correction) then relaxed it for up to 12 steps, towards 0.12 eV/Å. Atoms tagged 0 stayed where the potentials put them, and those tagged 2 moved as one body. The undoped stacks' and crystalline oxides' values were calculated beforehand in the DFT code, with the same PAW files. A threshold shift is the vacuum step of a blank, which is the same stack with a layer of HfO₂, less this stack's.", "check_against_measurements": "This method missed its check: for six elements, differences between mean shifts were 0.32 V off, where 0.25 was allowed and predicting no change gives 0.44. That supports a large change's direction, and not its size. The other quantities are unchecked. No measured shift was compared for Ag. No measured shift was compared for Tl.", "limits": "There is no silicon channel, gate metal or fixed charge, and the layer was put at the interface by hand. The potentials have no explicit long-range electrostatics. PET-MAD's energies favour large dipoles more than r²SCAN's do, so it probably exaggerates differences between layers. The slab's free faces can set its gap. The melt's height is fixed by an assumed volume for each oxide, which the added thickness mostly repeats.", "note": "This is one small glass. Its step scatters from glass to glass by 0.6 to 1.2 V, depending on the layer, so only the mean of many is a prediction. A state's shares are as the DFT code divides it among the atoms, and another division would give other shares.", "zero_of_the_shifts": "The blank only adds HfO₂ to HfO₂, which should shift nothing, yet its vacuum step lies 0.26 ± 0.05 V from that of the stack with no layer, for an unknown cause. So the zero of these shifts is unsure by about that much, and those from the blank were mostly more negative than the measured ones.", "threshold_shift_of_all_cells_V": {"mean": -0.949, "standard_error": 0.081, "cells": 123, "mean_from_the_stack_with_no_layer": -0.672}, "r2SCAN": {"vacuum_step_hafnia_less_silica_eV": -0.592, "slab_gap_eV": 1.815, "highest_filled_state_shares": {"O": 0.51, "Si": 0.01, "Hf": 0.03, "Ag": 0.25, "Tl": 0.21}, "lowest_empty_state_shares": {"O": 0.31, "Si": 0.0, "Hf": 0.04, "Ag": 0.56, "Tl": 0.08}, "threshold_shift_V": -0.359, "largest_force_left_eV_per_angstrom": 0.108, "dopants": {"Ag": {"effective_coordination_number": 2.25, "oxygen_bond_angstrom": 2.231, "share_of_its_oxygens_on_Si": 0.25, "share_of_its_oxygens_on_Hf": 0.88}, "Tl": {"effective_coordination_number": 2.48, "oxygen_bond_angstrom": 2.441, "share_of_its_oxygens_on_Si": 0.4, "share_of_its_oxygens_on_Hf": 0.7}}, "Si_O_Si_bridges": 46, "oxygens_on_one_Si": 4, "O_O_bonds": 0}, "structure_from_the_learned_potentials": {"cell_angstrom": [10.5, 10.5, 29.0], "elements": "O O O O Si O O Si O O O Si O O Si O O Si O O O O O O O O O O Si O Si O Si O O Si O Si O O O O Si O Si O O Si O O Si Si Si O O Si O O O O O Si Si O Si Si O Si Si Si O O O O O O O O O O Hf Hf Hf Hf Hf O Hf O O Hf Hf O O O O O O O O Hf O O O Hf Hf O Hf O O Hf Hf O Hf O O Hf O O O O O O Hf O O Hf Hf Hf O O Hf Hf Hf O Hf O O O O O O O O O Ag Tl Ag O O Ag O Tl Tl Tl Ag O", "tags": "010000101011000010001100101101100111011101101010101010001111111000110110212121212221211122121222221122121221111222212111122112112111222211111221111111111111", "positions_angstrom": [[1.927, 1.31, 7.758], [8.065, 9.23, 9.915], [3.949, 4.829, 5.987], [0.362, 1.265, 5.637], [1.901, 1.433, 6.126], [4.692, 8.739, 5.503], [3.115, 3.868, 15.941], [2.369, 4.428, 6.117], [0.808, 1.245, 12.218], [0.579, 6.617, 7.561], [0.618, 6.438, 11.857], [4.53, 4.117, 15.097], [9.398, 4.539, 7.338], [5.057, 4.369, 8.188], [8.849, 8.543, 6.183], [2.846, 0.21, 5.611], [1.124, 9.044, 12.044], [0.757, 1.27, 8.875], [10.086, 7.746, 5.462], [2.122, 8.178, 5.982], [7.635, 7.56, 11.84], [8.782, 5.184, 11.672], [7.41, 8.107, 5.55], [7.438, 3.297, 8.563], [5.325, 3.129, 10.642], [5.612, 6.641, 6.797], [4.941, 7.891, 9.638], [2.489, 7.587, 10.338], [5.364, 5.053, 6.757], [0.458, 3.837, 12.05], [4.449, 2.775, 12.017], [6.166, 9.104, 7.621], [8.04, 3.655, 7.086], [2.872, 2.955, 11.669], [0.13, 5.058, 9.684], [8.979, 8.055, 9.284], [9.86, 1.13, 8.07], [0.284, 10.346, 11.554], [4.698, 1.176, 12.164], [0.984, 2.526, 9.868], [2.357, 2.89, 5.564], [9.247, 9.97, 12.043], [7.708, 6.162, 10.93], [6.804, 4.389, 6.276], [1.323, 2.607, 11.449], [1.598, 4.3, 7.573], [4.13, 9.144, 11.775], [5.981, 8.136, 6.313], [6.627, 10.017, 12.009], [1.528, 5.65, 5.362], [5.146, 10.343, 11.392], [9.491, 1.085, 6.483], [6.098, 3.98, 9.435], [8.904, 10.156, 6.031], [3.611, 9.394, 7.809], [0.962, 7.053, 6.044], [4.26, 6.512, 11.978], [10.439, 8.065, 9.934], [8.359, 6.603, 9.535], [0.625, 0.05, 9.966], [6.486, 5.266, 10.389], [7.9, 9.177, 11.519], [3.998, 7.695, 10.966], [8.875, 8.168, 7.757], [4.966, 9.235, 8.7], [0.256, 5.11, 8.076], [4.796, 5.675, 14.807], [10.354, 5.121, 11.278], [3.306, 9.262, 6.21], [1.068, 7.766, 11.032], [5.166, 10.471, 9.758], [8.444, 2.309, 6.263], [2.595, 6.552, 23.576], [6.127, 0.172, 19.924], [2.591, 1.303, 23.578], [4.377, 8.139, 17.953], [6.093, 8.992, 23.634], [9.649, 2.69, 19.668], [4.34, 1.342, 21.624], [4.331, 0.193, 17.953], [9.594, 5.181, 22.104], [4.343, 2.596, 23.208], [0.844, 7.844, 23.206], [9.602, 9.421, 18.458], [7.842, 7.845, 23.206], [9.658, 4.545, 16.069], [0.856, 6.825, 19.51], [2.568, 7.926, 19.634], [7.842, 1.345, 21.623], [0.843, 2.594, 23.207], [0.906, 1.615, 19.425], [2.594, 8.993, 23.638], [2.851, 2.697, 19.198], [0.845, 4.066, 21.818], [0.839, 1.344, 21.622], [2.593, 3.744, 23.636], [9.592, 6.549, 23.576], [7.84, 6.594, 21.621], [4.638, 3.389, 13.543], [6.219, 4.241, 18.132], [6.091, 6.551, 23.576], [9.593, 3.74, 23.629], [4.382, 5.242, 18.02], [2.595, 10.431, 22.109], [2.587, 9.367, 18.083], [6.093, 1.302, 23.578], [6.093, 5.181, 22.105], [2.577, 0.224, 19.965], [9.618, 5.43, 19.877], [7.862, 6.842, 19.523], [4.345, 1.362, 19.56], [7.843, 9.318, 21.818], [6.093, 10.431, 22.108], [9.594, 8.989, 23.629], [6.094, 3.743, 23.633], [7.864, 1.595, 19.449], [4.341, 6.592, 21.619], [9.598, 7.993, 19.891], [7.923, 0.211, 17.976], [5.901, 2.673, 19.344], [6.131, 5.395, 19.939], [4.343, 4.066, 21.819], [4.343, 7.843, 23.206], [9.559, 0.221, 20.004], [7.922, 2.992, 17.915], [7.843, 2.596, 23.207], [6.092, 9.355, 18.128], [9.627, 4.185, 18.163], [4.343, 9.316, 21.819], [2.564, 5.396, 19.898], [2.518, 4.294, 17.983], [4.346, 6.768, 19.469], [9.595, 10.431, 22.106], [0.847, 9.317, 21.82], [2.593, 5.18, 22.106], [7.842, 4.067, 21.817], [7.795, 5.508, 17.976], [6.148, 7.921, 19.66], [8.024, 8.176, 17.85], [0.664, 8.177, 17.893], [0.82, 3.005, 17.808], [9.593, 1.299, 23.579], [0.842, 6.592, 21.622], [0.922, 5.544, 17.9], [9.063, 6.678, 16.317], [0.682, 2.789, 15.192], [5.561, 7.506, 15.515], [5.711, 3.556, 16.11], [0.774, 0.196, 18.049], [1.38, 7.325, 15.875], [2.529, 9.255, 16.146], [7.473, 0.704, 15.363], [3.979, 0.232, 15.156], [2.938, 6.642, 13.774], [7.746, 3.96, 15.381], [6.13, 9.445, 16.106]]}, "structure_after_r2SCAN": {"cell_angstrom": [10.5, 10.5, 29.0], "elements": "O O O O Si O O Si O O O Si O O Si O O Si O O O O O O O O O O Si O Si O Si O O Si O Si O O O O Si O Si O O Si O O Si Si Si O O Si O O O O O Si Si O Si Si O Si Si Si O O O O O O O O O O Hf Hf Hf Hf Hf O Hf O O Hf Hf O O O O O O O O Hf O O O Hf Hf O Hf O O Hf Hf O Hf O O Hf O O O O O O Hf O O Hf Hf Hf O O Hf Hf Hf O Hf O O O O O O O O O Ag Tl Ag O O Ag O Tl Tl Tl Ag O", "tags": "010000101011000010001100101101100111011101101010101010001111111000110110212121212221211122121222221122121221111222212111122112112111222211111221111111111111", "positions_angstrom": [[1.927, 1.31, 7.758], [8.078, 9.198, 9.922], [3.949, 4.829, 5.987], [0.362, 1.265, 5.637], [1.901, 1.433, 6.126], [4.692, 8.739, 5.503], [3.912, 3.55, 15.625], [2.369, 4.428, 6.117], [0.847, 1.224, 12.165], [0.579, 6.617, 7.561], [0.643, 6.426, 11.857], [5.269, 3.894, 14.766], [9.398, 4.539, 7.338], [5.057, 4.369, 8.188], [8.849, 8.543, 6.183], [2.846, 0.21, 5.611], [1.17, 9.032, 12.008], [0.757, 1.27, 8.875], [10.086, 7.746, 5.462], [2.122, 8.178, 5.982], [7.634, 7.525, 11.84], [8.822, 5.174, 11.696], [7.41, 8.107, 5.55], [7.438, 3.297, 8.563], [5.345, 2.953, 10.463], [5.612, 6.641, 6.797], [4.947, 7.831, 9.524], [2.51, 7.534, 10.317], [5.364, 5.053, 6.757], [0.507, 3.817, 12.03], [4.529, 2.632, 11.848], [6.166, 9.104, 7.621], [8.04, 3.655, 7.086], [2.934, 2.971, 11.69], [0.129, 5.048, 9.681], [8.986, 8.023, 9.286], [9.86, 1.13, 8.07], [0.316, 10.321, 11.522], [4.529, 1.022, 12.022], [1.026, 2.518, 9.857], [2.357, 2.89, 5.564], [9.284, 9.928, 12.031], [7.718, 6.109, 10.943], [6.804, 4.389, 6.276], [1.385, 2.598, 11.437], [1.598, 4.3, 7.573], [4.255, 8.921, 11.759], [5.981, 8.136, 6.313], [6.656, 10.008, 12.0], [1.528, 5.65, 5.362], [5.153, 10.206, 11.383], [9.491, 1.085, 6.483], [6.111, 3.936, 9.401], [8.904, 10.156, 6.031], [3.611, 9.394, 7.809], [0.962, 7.053, 6.044], [4.411, 6.25, 11.678], [10.452, 8.025, 9.929], [8.344, 6.578, 9.539], [0.631, 0.026, 9.931], [6.543, 5.146, 10.413], [7.923, 9.142, 11.523], [4.056, 7.54, 10.857], [8.875, 8.168, 7.757], [4.966, 9.235, 8.7], [0.256, 5.11, 8.076], [5.441, 5.463, 14.456], [10.39, 5.107, 11.286], [3.306, 9.262, 6.21], [1.099, 7.738, 11.021], [5.19, 10.418, 9.766], [8.444, 2.309, 6.263], [3.5, 6.117, 23.091], [7.03, -0.252, 19.436], [3.496, 0.868, 23.094], [5.296, 7.741, 17.478], [6.998, 8.557, 23.149], [10.518, 2.27, 19.176], [5.245, 0.907, 21.139], [5.241, -0.2, 17.461], [10.499, 4.746, 21.619], [5.248, 2.161, 22.723], [1.749, 7.409, 22.721], [10.493, 9.019, 17.99], [8.747, 7.41, 22.721], [10.521, 4.092, 15.61], [1.735, 6.416, 19.047], [3.477, 7.486, 19.143], [8.747, 0.91, 21.138], [1.748, 2.159, 22.722], [1.785, 1.184, 18.949], [3.499, 8.558, 23.153], [3.732, 2.26, 18.763], [1.75, 3.631, 21.333], [1.744, 0.909, 21.137], [3.499, 3.309, 23.151], [10.497, 6.114, 23.091], [8.745, 6.16, 21.136], [5.11, 3.224, 13.23], [7.108, 3.851, 17.653], [6.996, 6.116, 23.091], [10.498, 3.305, 23.144], [5.266, 4.845, 17.588], [3.501, 9.996, 21.624], [3.512, 8.941, 17.617], [6.998, 0.868, 23.094], [6.998, 4.746, 21.62], [3.477, -0.223, 19.469], [10.486, 5.016, 19.403], [8.763, 6.426, 19.048], [5.237, 0.946, 19.084], [8.748, 8.883, 21.333], [6.998, 9.996, 21.623], [10.499, 8.554, 23.144], [6.999, 3.308, 23.148], [8.745, 1.202, 18.965], [5.246, 6.158, 21.134], [10.487, 7.582, 19.421], [8.838, -0.162, 17.488], [6.776, 2.252, 18.835], [7.053, 4.97, 19.46], [5.248, 3.631, 21.334], [5.248, 7.408, 22.721], [10.465, -0.195, 19.525], [8.787, 2.593, 17.422], [8.749, 2.161, 22.722], [7.009, 8.935, 17.669], [10.51, 3.786, 17.671], [5.248, 8.881, 21.334], [3.456, 4.979, 19.456], [3.379, 3.905, 17.618], [5.258, 6.363, 18.997], [10.5, 9.996, 21.621], [1.752, 8.882, 21.335], [3.499, 4.746, 21.621], [8.748, 3.632, 21.332], [8.68, 5.123, 17.469], [7.043, 7.5, 19.2], [8.892, 7.792, 17.41], [1.574, 7.803, 17.474], [1.712, 2.602, 17.381], [10.498, 0.864, 23.094], [1.747, 6.157, 21.137], [1.782, 5.136, 17.469], [9.623, 6.247, 15.606], [1.633, 2.303, 14.913], [6.502, 7.171, 15.012], [6.554, 3.324, 15.617], [1.652, -0.188, 17.542], [1.773, 7.25, 15.363], [3.421, 8.863, 15.683], [8.387, 0.471, 15.05], [4.922, -0.09, 14.872], [3.352, 6.112, 13.609], [8.632, 3.533, 14.786], [7.096, 9.075, 15.643]]}, "run_times": ["melt and quench of 2 cells with the learned potential PET-MAD, 64 runs (156 atoms): 1,989 to 6,281 s each on 4 vCPUs (AMD EPYC, Intel Xeon).", "r²SCAN relaxation, 124 runs (156 atoms): 122 to 889 s each on 16 vCPUs (AMD EPYC, Intel Xeon).", "HSE06 single point, 4 runs (156 atoms): 450 to 810 s each on 16 vCPUs (AMD EPYC, Intel Xeon)."]}